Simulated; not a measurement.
{"formula": "Sr4RuO6", "space_group": "R-3c", "property": "band gap", "method": {"name": "HSE06, without phonons or spin–orbit coupling", "program": "dft", "known_error": "In our one test on a magnet of a 4d or 5d metal HSE06's gap was about 2 eV wider than the measured one, and in 44 magnetic insulators of 3d metals it missed by 0.7 eV on average."}, "notes": ["The remaining notes are on the crystal's structure and ground state.", "r²SCAN can choose the wrong magnetic order, or give one to a crystal that really has none."], "caution": "Some of these results are doubtful; see the notes after them.", "values": {"band_gap_eV": 1.94, "gap_type": "direct", "valence_top_at": "Γ", "conduction_bottom_at": "Γ", "least_direct_gap_eV": 1.94}, "structure": {"cell": {"a": 9.791, "c": 11.759}, "sites": [["Sr", "6a", 0, 0, 0.25], ["Sr", "18e", 0.3639, 0, 0.25], ["Ru", "6b", 0, 0, 0], ["O", "36f", 0.0275, 0.1842, 0.4018]], "relaxed_in": "r²SCAN", "starting_structure": "a calculated one from the Alexandria database"}, "ground_state": {"method": "r²SCAN", "program": "dft", "energy_above_hull_meV_per_atom": 0, "band_gap_eV": 0.53, "magnetic_order": "antiferromagnetic"}, "notes_on_the_results": {"notes": ["HSE06 can hold up moments and open a false gap in a compound of a 4d or 5d metal that is really a metal, as many ruthenates and molybdates are.", "The remaining notes are on the crystal's structure and ground state.", "The ground state leaves out spin–orbit coupling, which is strong on Ru, and can change or remove the moments, and with them the order and any gap."]}, "run_times": {"this_property": ["HSE06 single point (22 atoms, 3×3×3 k-mesh, spin-polarised): 87 s on 16 vCPUs (AMD EPYC)."]}}